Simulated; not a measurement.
{"formula": "Sc2CoIn8", "space_group": "P4/mmm", "property": "relaxed structure and formation energy", "method": {"name": "r²SCAN", "program": "dft", "known_error": "On alloys and other crystals with few anions or none in our tests, it missed measured formation enthalpies by 0.05 eV per atom and volumes by 1.5% on average. Its competing phases and elements may have used any of our builds. Put on one zero, their energies agreed within 0.13 meV per atom in nine of ten, but about one magnetic run in fifty ended in another state."}, "notes": ["A learned potential took the relaxation's first steps, and DFT finished it. No distortion of lower symmetry was looked for, except any that an order of spins or orbitals brings, so the crystal may be unstable against one.", "The hull is built from a list of measured and predicted phases of these elements, in the same method. Most of those were relaxed by a learned potential and then loosely by DFT, which in a few left the potential's cell as it was.", "In our tests the cohesive energies of 22 transition metals missed by 0.4 eV per atom on average, and a compound carries its elements' errors in proportion.", "The states at the Fermi level are averaged over about 0.1 eV.", "A label such as In1 counts that element's sites, in the structure's order.", "The formation energy is relative to hcp Sc (ferromagnetic in r²SCAN, unlike the real metal; the moments lower that metal by about 40 meV per Sc atom), ferromagnetic fcc Co (lower in r²SCAN than its usual form) and tetragonal In.", "Our list of phases has no other structure of this formula, so none was compared.", "r²SCAN puts the magnetic metals Cr, Fe and Co too low in energy beside many of their compounds, so one that has been made can seem unstable, most of all where that element is among its competing phases. In our tests, the formation energies of CoSb, Co₂P, Zr₂Co, HfCo₂, FeGe, FeSi and Cr₃Si lay about 0.1 to 0.2 eV per atom above measured ones, but those of Pt's alloys with Cr or Fe (CrPt₃, FePt, FePt₃ and Fe₃Pt) lay about as far below."], "structure": {"cell": {"a": 4.476, "c": 11.829}, "sites": [["Sc", "2g", 0, 0, 0.3084], ["Co", "1a", 0, 0, 0], ["In", "2e", 0, 0.5, 0.5], ["In", "2h", 0.5, 0.5, 0.3084], ["In", "4i", 0, 0.5, 0.1224]], "relaxed_in": "r²SCAN", "before_relaxation": {"source": "a calculated one from the Alexandria database", "space_group": "P4/mmm", "cell": {"a": 4.52, "c": 11.882}, "sites": [["Sc", "2g", 0, 0, 0.3086], ["Co", "1a", 0, 0, 0], ["In", "2e", 0, 0.5, 0.5], ["In", "2h", 0.5, 0.5, 0.3096], ["In", "4i", 0, 0.5, 0.1228]]}}, "values": {"formation_energy_eV_per_atom": -0.294, "energy_above_hull_meV_per_atom": 0, "cohesive_energy_eV_per_atom": 3.2, "band_gap_eV": 0.0, "states_at_fermi_level_per_eV_per_atom": 0.39, "unenhanced_sommerfeld_coefficient_mJ_per_K2_per_mol_of_atoms": 0.91, "density_g_per_cm3": 7.48, "volume_Å3_per_atom": 21.54, "magnetic_order": "none", "list_of_orders": [{"order": "spins opposed in half of the Co–Co pairs at 4.48 Å (0.3 μB on Co)", "energy_meV_per_magnetic_atom": -1.3}, {"order": "no moments", "energy_meV_per_magnetic_atom": 0}], "dimensions_of_bonding": 3, "is_polar": false, "nearest_neighbours_Å": {"Co–In": 2.67, "In–In": 2.9, "Sc–In": 3.14}, "neighbours": {"Sc": "12 In (4 at 3.14, 4 at 3.17 and 4 at 3.18 Å)", "Co": "8 In at 2.67 Å [cube]", "In1": "8 In (4 at 3.17 and 4 at 3.19 Å) and 4 Sc at 3.18 Å [cuboctahedron]", "In2": "8 In (4 at 3.14 and 4 at 3.19 Å) and 4 Sc at 3.17 Å [cuboctahedron]", "In3": "2 Co at 2.67 Å, 7 In (1 at 2.90, 2 at 3.14 and 4 at 3.17 Å) and 2 Sc at 3.14 Å"}, "shortest_distances_of_other_pairs_Å": {"Sc–Co": 3.65}, "lowest_mixture_of_other_formulas": [{"formula": "ScIn4", "space_group": "Im-3m", "share_of_atoms": 0.909, "formation_energy_eV_per_atom": -0.324, "structure_is_from": "our own calculations"}, {"formula": "Co", "share_of_atoms": 0.091}], "energy_above_that_mixture_meV_per_atom": 0}, "notes_on_the_results": {"notes": ["The relaxed crystal is itself among the listed phases, one from Alexandria.", "This is the lowest state found from seven collinear starts. The list's distances and energies, per Co, are from rougher runs with fewer k-points, on the structure relaxed from parallel spins. With the two compared states relaxed and with the full k-points, none of them keeps its moments."]}, "run_times": {"relaxation_and_ground_state": ["The learned potential PET-OMat, first guess at the structure, which DFT may not use (11 atoms): 12 s on 4 vCPUs (AMD EPYC).", "r²SCAN single point, 6 runs (11 atoms): from 9 s (128 k-points, light settings) to 21 s (512 k-points) on 4 vCPUs (AMD EPYC), summing to 92 s.", "r²SCAN single point, 7 runs (22 atoms, spin-polarised): from 16 s (64 k-points, light settings) to 63 s (256 k-points) on 16 vCPUs (AMD EPYC), summing to 3.7 min.", "r²SCAN relaxation, 2 runs (11 atoms, 192 k-points, spin-polarised, 5 steps): 17 to 19 s each on 16 vCPUs (AMD EPYC).", "r²SCAN single point with band energies (11 atoms, 196 k-points, bands at 111 k-points): 11 s on 16 vCPUs (AMD EPYC).", "Together these used 79 vCPU-minutes."]}}